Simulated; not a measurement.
{"formula": "Mg5CdO6", "space_group": "C2/m", "property": "vacancy", "of": {"defect": "O vacancy", "site": ["O", "8j", 0.2373, 0.1761, 0.2434], "charge": 0}, "method": {"name": "r²SCAN supercell, relaxed in a fixed cell", "program": "dft", "known_error": "In 25 pure metals the vacancy's energy was 0.3 eV from the measured one on average and up to 1.1 eV off, and O's in twelve oxides 0.8 eV and up to 1.9; no alloy or metallic compound was checked, and of magnetic compounds only two oxides, whose O vacancies were 0.3 and 0.9 eV too high."}, "notes": ["It is in a supercell of 96 atoms that repeats every 10.6 Å.", "In the compound the chemical potential of O is at most its element's, and wherever it is lower, the vacancy costs less by as much.", "Only the neutral defect was calculated, though in a crystal with a gap a charged one may cost less.", "An element's sites are numbered in the order in which the structure lists them.", "The remaining notes are on the crystal's structure and ground state.", "The gap in r²SCAN is typically 20 to 30% too narrow, by our tests."], "values": {"formation_energy_with_its_atom_put_in_its_element_eV": 5.77, "the_same_with_no_atom_moved_eV": 6.46, "element_as": "O₂ molecules", "change_of_net_moment_muB": 0.0}, "structure": {"cell": {"a": 5.284, "b": 9.145, "c": 5.275, "beta": 109.63}, "sites": [["Mg", "2a", 0, 0, 0], ["Mg", "4g", 0, 0.3331, 0], ["Mg", "4h", 0, 0.1675, 0.5], ["Cd", "2d", 0, 0.5, 0.5], ["O", "4i", 0.2371, 0, 0.7657], ["O", "8j", 0.2373, 0.1761, 0.2434]], "relaxed_in": "r²SCAN", "starting_structure": "a calculated one from the Alexandria database"}, "ground_state": {"method": "r²SCAN", "program": "dft", "energy_above_hull_meV_per_atom": 55, "magnetic_order": "none"}, "notes_on_the_results": {"notes": ["Of the sites that DFT relaxed, the cheapest is O2.", "Relaxing moves the nearest atoms: 5 Mg by 0.03 to 0.14 Å outwards; 1 Cd by 0.59 Å inwards.", "The crystal's gap in r²SCAN is 3.66 eV, and the vacancy leaves 2.0 electrons in it, about 1.5 eV above the valence band.", "A learned potential (PET-OMat) gave DFT its first guesses, and found no other low minimum by pushing the atoms around this vacancy. From the undistorted crystal, DFT reached the same energy. Also relaxed: O1, 0.14 eV higher (its largest move is Cd's 0.60 Å and its highest filled level lies about 1.4 eV above the valence band)."]}, "run_times": {"this_property": ["The learned potential PET-OMat, relaxations of a supercell with a vacancy (95 atoms, 2 defect positions): 62 s on 16 vCPUs (AMD EPYC).", "r²SCAN relaxation in a fixed cell, 5 runs (6 k-points): from 16 s (95 atoms, 7 steps) to 76 s (95 atoms, 5 steps) on 16 vCPUs, summing to 3.7 min.", "r²SCAN single point, 12 runs (95 atoms): from 14 s (6 k-points) to 88 s (3×3×3 k-mesh) on 16 vCPUs, summing to 9.2 min.", "r²SCAN single point, 2 runs (12 atoms): 4 s (48 k-points) and 9 s (6×6×6 k-mesh) on 4 vCPUs (Intel Xeon).", "Together these used 3.7 vCPU-hours.", "Its runs, timed or not, include those on the perfect crystal, but not any shared ones behind its element's energy."]}}